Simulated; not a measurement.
{"material": "A free film of tetragonal (P4₂/nmc) Hf0.5Zr0.5O2 with (101) faces, 6 layers of cations thick, at its crystal's own lattice, with 2 × (H2O taken up) on each face of the cell, doped with 1 × (1 Sr for Hf and 1 O vacancy) in the cell", "series": ["A free film of tetragonal (P4₂/nmc) Hf0.5Zr0.5O2 with (101) faces, 6 layers of cations thick, at its crystal's own lattice, with both faces ended alike, doped with 1 × (1 Sr for Hf and 1 O vacancy) in the cell. What changes is the ending.", "A free film of a compound in the phase tetragonal (P4₂/nmc) with (101) faces, 6 layers of cations thick, at its crystal's own lattice, with 2 × (H2O taken up) on each face of the cell, doped with 1 × (1 Sr for the host's cation and 1 O vacancy) in the cell. What changes is the compound.", "A free film of Hf0.5Zr0.5O2, 6 layers of cations thick, with 4 in each, at its crystal's own lattice, with 2 × (H2O taken up) on each face of the cell, doped with 1 × (1 Sr for Hf and 1 O vacancy) in the cell. What changes is the phase and its face.", "A free film of tetragonal (P4₂/nmc) Hf0.5Zr0.5O2 with (101) faces, 6 layers of cations thick, at its crystal's own lattice, with 2 × (H2O taken up) on each face of the cell, doped with 1 × (a dopant's neutral group) in the cell. What changes is the dopant."], "method": "Plane-wave PAW DFT in VASP 6.6.1, with static nuclei and a 600 eV cutoff, on a neutral periodic film of Zr12Hf11SrO51H8 with 14 Å of vacuum and a dipole correction. It was cut from the crystal's r²SCAN+rVV10 structure (indexed on a cell of 3.580, 3.580 and 5.181 Å at 90.0°, 90.0° and 90.0°), with a face of 7.159 × 7.243 Å at 60.4°. Hf and Zr fill alternate planes, which cross the film. Energies are on a 1×2 k-mesh that is shifted off Γ. Levels are on a 2×2 one with Γ, which can miss a band's edge, and so are HSE06's energies, as differences from r²SCAN+rVV10's. One-shot HSE06 is HSE06's energy and levels on r²SCAN+rVV10's orbitals, without self-consistency. There is no vibrational energy, substrate or electrode. The cell has 24 cation sites, 4 in each layer, so the dopants aren't dilute. At each depth the learned potential PET-MAD, with an electrostatic term of ours, searched their sites and surroundings, from the undoped film's r²SCAN+rVV10 structure. The dopants stay in the named layers of cations, or for an anion beside them, and anything that only balances their charge may lie about a layer further. The middle is only 2 layers under a face's, so it isn't the bulk. It is both central layers, which dopants may share, so the sign of the vacuum's step there can depend on which the search took. The faces' water and hydroxyls start as in the undoped film. Their protons may move, and their O may be replaced or taken, but they weren't otherwise searched again. A vacancy is the undoped film's site that ends empty, so one at an adsorbed water's or hydroxyl's place means that this has filled the vacancy in the lattice. A dopant may also take a Zr's place, and that Zr then takes a nearby Hf's in its layer. r²SCAN+rVV10 relaxed the lowest few, with every atom free and steps from PET-MAD, and the other functionals' values are single points on the lowest that keeps the phase, or failing that the lowest. For the solution energy the undoped film takes up 1 cation of rock-salt SrO and gives off 1 cation of monoclinic HfO2. By our own mark, a doped film keeps its phase if the bonds of the half of its cations that lie furthest from the dopants are, as vectors, within 0.16 Å of the undoped film's on average.", "known_errors": ["r²SCAN+rVV10's segregation energies, against 4 estimated from annealed surfaces (Y in ZrO2 and Al2O3, Ca in MgO and Mg in Al2O3): 143% off on average (our mark is 50%), and 3 are too large in size; 4 of 4 have the right sign. This missed our marks. Their trends across dopants, and the solution energies, are unchecked.", "The crystals' ionisation energies in HSE06, one-shot or self-consistent, against 9 from photoemission on oxides and GaN: 7% off on average (our mark is 10%), and 3 are too large in size; the changes between them are 71% off (mark 50%), and 24 of 27 go the right way. This missed our marks.", "A search with twice the effort, from another seed, found a lower form, by over 0.05 eV a cell, in 3 of 35 of the dopants' depths that keep their phase. The largest gain was 1.05 eV a cell, or 70% of their mean solution energy.", "With hydrogen on the faces, the levels depend on which of several nearly tied arrangements is lowest. In 33 of our first 94 watered films with several forms, those within 0.1 eV of each other differed by over 0.5 eV in the vacuum's step, and by up to 1.9 eV, or 30% of an ionisation energy.", "In PBEsol, Quantum ESPRESSO's energies for each area differ from VASP's by 1.1% on average, in 82 of our bare films.", "On average over the 306 of our bare Hf0.5Zr0.5O2 films that had both, one-shot HSE06 differs from self-consistent HSE06 by 0.2% in the energy for each area, +0.05 eV (+0.6%) in the ionisation energy and +0.13 eV (+2.4%) in the gap.", "A dopant's own empty level may be further off. One-shot gaps are wider than self-consistent ones by 10% in TiO2, 32% in CeO2, and within 5% of them in our other compounds that had both.", "A doped film often has several nearly tied forms, and which is lowest can change the vacuum's step by 1 eV, or as much as its whole size."], "doubts": ["Some of these results are doubtful; see the notes after them."], "thickness_at_the_crystal's_density_nm": 1.77, "segregation_energy_eV_per_Sr": {"about": "The film's energy with the dopants there, over that with them in its middle.", "in the top layer": {"r²SCAN+rVV10": -1.584, "r²SCAN": -1.475, "PBEsol": -1.202, "LDA": -1.202, "one-shot HSE06": -1.317, "methods_agree_on_the_sign": "yes"}, "in the second layer": {"r²SCAN+rVV10": -0.582, "r²SCAN": -0.505, "PBEsol": -0.445, "LDA": -0.544, "one-shot HSE06": -0.424, "methods_agree_on_the_sign": "yes"}}, "about_the_edges": "Against the vacuum beside each face. The film's own edges are its last filled and first empty levels, wherever in the film they lie.", "the_undoped_film's_own_edges_eV": {"r²SCAN+rVV10": {"top": {"ionisation_energy": 6.91, "electron_affinity": 2.35}, "bottom": {"ionisation_energy": 6.61, "electron_affinity": 2.05}, "gap": 4.56}, "one-shot HSE06": {"top": {"ionisation_energy": 7.68, "electron_affinity": 1.84}, "bottom": {"ionisation_energy": 7.38, "electron_affinity": 1.54}, "gap": 5.84}}, "about_the_sites": "Coordinations are Hoppe's effective ones, with their weighted bond lengths, and charges are Bader's. A vacancy's place is the undoped film's O site that is left over when the others are paired with the doped film's anions. Those often move so that two or more sites share the vacancy, and another of them, a few Å away, could then as well have been given.", "with_the_dopants": {"in the top layer": {"search": "PET-MAD relaxed 1065 starts, of which 100 left the phase, and r²SCAN+rVV10 relaxed 3. Of PET-MAD's starts, 2 came from the forms that like dopants or hosts take. The others ended +0.08 and +0.16 eV from this one.", "r²SCAN+rVV10_change_in_the_bonds_far_from_them_A": 0.01, "that_change_in_each_layer_from_the_top_A": [0.42, 0.18, 0.06, 0.02, 0.0, 0.0], "solution_energy_eV_per_Sr": {"r²SCAN+rVV10": -1.519, "r²SCAN": -1.505, "PBEsol": -1.304, "LDA": -1.312, "one-shot HSE06": -1.459, "methods_agree_on_the_sign": "yes"}, "change_from_the_undoped_film_in_the_top's_vacuum_over_the_bottom's_eV": {"r²SCAN+rVV10": -1.69, "r²SCAN": -1.69, "PBEsol": -1.58, "LDA": -1.59}, "the_film's_own_edges_eV": {"r²SCAN+rVV10": {"top": {"ionisation_energy": 5.52, "electron_affinity": 0.87}, "bottom": {"ionisation_energy": 6.9, "electron_affinity": 2.25}, "gap": 4.65}, "one-shot HSE06": {"top": {"ionisation_energy": 6.32, "electron_affinity": 0.85}, "bottom": {"ionisation_energy": 7.7, "electron_affinity": 2.23}, "gap": 5.47}}, "r²SCAN+rVV10_sites": [{"what": "Sr", "depth_under_the_top_layer_A": -0.22, "coordination": 6.8, "bond_A": 2.487, "bader_charge_e": 1.63}, {"what": "O vacancy", "depth_under_the_top_layer_A": -1.86, "distances_to_those_before_A": [1.72]}]}, "in the second layer": {"search": "PET-MAD relaxed 991 starts, of which 96 left the phase, and r²SCAN+rVV10 relaxed 4. Of PET-MAD's starts, 3 came from the forms that like dopants or hosts take. The others ended +0.06, +0.14 and +0.35 eV from this one.", "r²SCAN+rVV10_change_in_the_bonds_far_from_them_A": 0.06, "that_change_in_each_layer_from_the_top_A": [0.66, 0.53, 0.24, 0.11, 0.05, 0.03], "solution_energy_eV_per_Sr": {"r²SCAN+rVV10": -0.517, "r²SCAN": -0.536, "PBEsol": -0.547, "LDA": -0.654, "one-shot HSE06": -0.566, "methods_agree_on_the_sign": "yes"}, "change_from_the_undoped_film_in_the_top's_vacuum_over_the_bottom's_eV": {"r²SCAN+rVV10": -1.56, "r²SCAN": -1.56, "PBEsol": -1.39, "LDA": -1.4}, "the_film's_own_edges_eV": {"r²SCAN+rVV10": {"top": {"ionisation_energy": 5.65, "electron_affinity": 1.35}, "bottom": {"ionisation_energy": 6.91, "electron_affinity": 2.61}, "gap": 4.3}, "one-shot HSE06": {"top": {"ionisation_energy": 6.46, "electron_affinity": 0.87}, "bottom": {"ionisation_energy": 7.72, "electron_affinity": 2.13}, "gap": 5.59}}, "r²SCAN+rVV10_sites": [{"what": "Sr", "depth_under_the_top_layer_A": 2.84, "coordination": 7.0, "bond_A": 2.478, "bader_charge_e": 1.6}, {"what": "O vacancy", "depth_under_the_top_layer_A": 0.93, "distances_to_those_before_A": [3.76]}]}, "in the middle": {"search": "PET-MAD relaxed 577 starts, of which 221 left the phase, and r²SCAN+rVV10 relaxed 3. Of PET-MAD's starts, 2 came from the forms that like dopants or hosts take. The others ended +0.04 and +0.04 eV from this one.", "r²SCAN+rVV10_change_in_the_bonds_far_from_them_A": 0.15, "that_change_in_each_layer_from_the_top_A": [0.18, 0.35, 0.56, 0.43, 0.12, 0.08], "solution_energy_eV_per_Sr": {"r²SCAN+rVV10": 0.066, "r²SCAN": -0.03, "PBEsol": -0.102, "LDA": -0.11, "one-shot HSE06": -0.141, "methods_agree_on_the_sign": "no"}, "change_from_the_undoped_film_in_the_top's_vacuum_over_the_bottom's_eV": {"r²SCAN+rVV10": -0.08, "r²SCAN": -0.08, "PBEsol": -0.06, "LDA": -0.05}, "the_film's_own_edges_eV": {"r²SCAN+rVV10": {"top": {"ionisation_energy": 6.96, "electron_affinity": 2.43}, "bottom": {"ionisation_energy": 6.73, "electron_affinity": 2.2}, "gap": 4.53}, "one-shot HSE06": {"top": {"ionisation_energy": 7.7, "electron_affinity": 1.94}, "bottom": {"ionisation_energy": 7.48, "electron_affinity": 1.71}, "gap": 5.77}}, "r²SCAN+rVV10_sites": [{"what": "Sr", "depth_under_the_top_layer_A": 5.96, "coordination": 7.9, "bond_A": 2.487, "bader_charge_e": 1.6}, {"what": "O vacancy", "depth_under_the_top_layer_A": 8.02, "distances_to_those_before_A": [4.05]}]}}, "r²SCAN+rVV10_structure_with_the_dopants_in_the_top_layer": {"cell_A": [[7.159, 0.0, 0.0], [3.58, 6.297, 0.0], [0.0, 0.0, 34.2]], "fractional_positions": {"H": "0.8982 0.0394 0.7953; 0.6249 0.3561 0.7746; 0.0572 0.3128 0.7742; 0.1294 0.7780 0.7655; 0.0043 0.0109 0.2232; 0.5045 0.0107 0.2232; 0.5762 0.3685 0.2047; 0.0759 0.3686 0.2047", "O": "0.0099 0.0283 0.7783; 0.1869 0.6514 0.7483; 0.6241 0.3187 0.7477; 0.0772 0.3193 0.7466; 0.6533 0.7126 0.7367; 0.8323 0.9350 0.7023; 0.2523 0.9342 0.7014; 0.8089 0.3940 0.6883; 0.2907 0.4390 0.6877; 0.9207 0.6311 0.6525; 0.4654 0.6309 0.6516; 0.4784 0.0622 0.6466; 0.9714 0.0755 0.6409; 0.1189 0.2955 0.6096; 0.6051 0.2944 0.6094; 0.1485 0.7186 0.6025; 0.6464 0.7289 0.5992; 0.2753 0.9536 0.5666; 0.7898 0.9538 0.5663; 0.8176 0.3839 0.5592; 0.3130 0.3932 0.5557; 0.4530 0.6177 0.5234; 0.9488 0.6173 0.5233; 0.4865 0.0455 0.5150; 0.9872 0.0454 0.5143; 0.6202 0.2763 0.4800; 0.1227 0.2763 0.4800; 0.1553 0.7086 0.4716; 0.6540 0.7112 0.4707; 0.7902 0.9401 0.4371; 0.2893 0.9400 0.4371; 0.8272 0.3651 0.4282; 0.3270 0.3655 0.4281; 0.4600 0.5994 0.3935; 0.9599 0.5994 0.3935; 0.4958 0.0282 0.3845; 0.9956 0.0286 0.3841; 0.1305 0.2593 0.3511; 0.6303 0.2593 0.3511; 0.6692 0.6811 0.3416; 0.1692 0.6812 0.3415; 0.7997 0.9197 0.3059; 0.3001 0.9196 0.3059; 0.3395 0.3412 0.2950; 0.8395 0.3412 0.2950; 0.4715 0.5772 0.2629; 0.9715 0.5772 0.2629; 0.0196 0.9807 0.2509; 0.5195 0.9807 0.2509; 0.6456 0.2287 0.2159; 0.1455 0.2288 0.2159", "Sr": "0.4600 0.0980 0.7228", "Hf": "0.9504 0.1200 0.7192; 0.2975 0.4248 0.6287; 0.7955 0.4278 0.6261; 0.1354 0.7482 0.5416; 0.6349 0.7498 0.5401; 0.9751 0.0694 0.4548; 0.4748 0.0699 0.4547; 0.8176 0.3849 0.3688; 0.3174 0.3853 0.3687; 0.6631 0.6941 0.2833; 0.1631 0.6941 0.2832", "Zr": "0.9506 0.6119 0.7120; 0.4586 0.6104 0.7112; 0.2936 0.9328 0.6263; 0.7927 0.9313 0.6261; 0.1337 0.2524 0.5402; 0.6329 0.2527 0.5402; 0.9729 0.5743 0.4535; 0.4719 0.5744 0.4535; 0.8114 0.8970 0.3661; 0.3115 0.8970 0.3661; 0.6531 0.2140 0.2744; 0.1531 0.2140 0.2744"}}, "notes_on_the_results": {"doubts": ["PET-MAD hasn't shown that the film with the dopants in the second layer returns to its phase with the host's own atoms put back, so its values may include a lasting rearrangement of the host.", "PET-MAD hasn't shown that the film with the dopants in the middle returns to its phase with the host's own atoms put back, so its values may include a lasting rearrangement of the host."]}, "run_times": ["a crystal's r²SCAN+rVV10 relaxation in VASP, with steps from PET-MAD, 2 runs (12 atoms): 246 to 473 s each on 16 vCPUs (AMD EPYC).", "a search of the faces with the learned potential PET-MAD, 4 runs (72 to 84 atoms): 333 to 1,520 s each on 16 vCPUs (AMD EPYC).", "a film's r²SCAN+rVV10 relaxation in VASP, with steps from PET-MAD, 21 runs (72 to 84 atoms): 725 to 2,672 s each on 16 vCPUs (AMD EPYC, Intel Xeon).", "a search of the dopants' sites with the learned potential PET-MAD, 16 runs (83 atoms): 359 to 935 s each on 32 vCPUs (AMD EPYC, Intel Xeon).", "a search of the dopants' sites with the learned potential PET-MAD, 6 runs (83 atoms): 31 to 162 s each on 8 vCPUs (AMD EPYC, Intel Xeon).", "a film's single points in VASP, in r²SCAN+rVV10, r²SCAN, PBEsol and the LDA, with Bader's charges by critic2, 4 runs (83 to 84 atoms): 1,032 to 1,833 s each on 16 vCPUs (AMD EPYC).", "a film's one-shot HSE06 single point in VASP, after one in r²SCAN+rVV10, 4 runs (83 to 84 atoms): 715 to 2,074 s each on 32 vCPUs (AMD EPYC).", "a crystal's single points in VASP, in r²SCAN+rVV10, r²SCAN, PBEsol and the LDA, with Bader's charges by critic2, 2 runs (2 to 12 atoms): 99 to 261 s each on 8 vCPUs (AMD EPYC).", "a crystal's one-shot HSE06 single point in VASP, after one in r²SCAN+rVV10, 3 runs (2 to 12 atoms): 41 to 313 s each on 8 vCPUs (AMD EPYC).", "a crystal's r²SCAN+rVV10 relaxation in VASP, with steps from PET-MAD (2 atoms): 77 s on 8 vCPUs (AMD EPYC).", "a crystal's single points in VASP, in r²SCAN+rVV10, r²SCAN, PBEsol and the LDA, with Bader's charges by critic2 (12 atoms): 176 s on 16 vCPUs (AMD EPYC)."]}